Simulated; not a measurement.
{"formula": "YMn3Al4O12", "space_group": "Im-3", "property": "a calculation that gave no result", "of": {"calculation": "spin-polarised G₀W₀", "settings": {"start": "r²SCAN"}}, "method": {"name": "spin-polarised G₀W₀, for the crystal as relaxed in r²SCAN+U (U = 1.7 eV on Mn)", "program": "VASP 6.6.1"}, "notes": ["The remaining notes are on the crystal's structure and ground state.", "In our tests on oxides, the gap in r²SCAN with a U missed measured ones by 0.5 eV on average, and was about as often too wide as too narrow.", "r²SCAN+U can choose the wrong magnetic order, or give one to a crystal that really has none."], "structure": {"cell": {"a": 7.174}, "sites": [["Y", "2a", 0, 0, 0], ["Mn", "6b", 0, 0.5, 0.5], ["Al", "8c", 0.25, 0.25, 0.25], ["O", "24g", 0, 0.181, 0.3021]], "relaxed_in": "r²SCAN+U (U = 1.7 eV on Mn)", "starting_structure": "a calculated one from the Open Quantum Materials Database"}, "ground_state": {"method": "r²SCAN+U", "program": "our DFT code", "energy_above_hull_meV_per_atom": 3, "magnetic_order": "antiferromagnetic"}, "notes_on_the_results": {"notes": ["In so large a cell the basis's effect is found with parallel spins, and with those r²SCAN+U didn't reach self-consistency."]}, "run_times": {"this_calculation": ["VASP, G₀W₀@r²SCAN quasiparticle energies with ground states in r²SCAN+U and r²SCAN, 2 runs (100 eV screening cutoff, spin-polarised): 6.8 min (20 atoms, 1 k-point, 496 bands) and 15 min (40 atoms, 4 k-points, 976 bands) on 16 vCPUs.", "VASP, G₀W₀@r²SCAN quasiparticle energies with ground states in r²SCAN+U and r²SCAN, 2 runs (spin-polarised): 20 min (20 atoms, 1 k-point, 1,824 bands, 260 eV screening cutoff) and 29 min (40 atoms, 2×2×2 k-mesh, 992 bands, 100 eV screening cutoff) on 32 vCPUs (Intel Xeon).", "VASP, ground state for G₀W₀, with its SCF unconverged, 2 runs (20 atoms, 1 k-point): 7.0 to 13 min each on 32 vCPUs (AMD EPYC).", "VASP, G₀W₀@r²SCAN+U quasiparticle energies with their ground state (20 atoms, 1 k-point, 496 bands, 100 eV screening cutoff, spin-polarised): 3.2 min on 16 vCPUs (AMD EPYC).", "Together these used 44 vCPU-hours."]}}